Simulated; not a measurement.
{"material": "amorphous H₅₀N₁₈Si₁₇C₁₅ at 1.943 g/cm³", "nominal_atomic_percent": {"C": 15.0, "H": 50.0, "N": 18.0, "Si": 17.0}, "how_its_cells_were_made": "Learned potentials (NEPs) cooled 6 melts of about 153 atoms (starting temperature 3700 to 4000 K) at 8.2 to 8.8 K/ps, at the stated density. Of several coolings of each, the amorphous one of lowest energy was annealed by the learned potential PET-MAD. The amorphous ones were 5 from NEP89 and 1 from the NEP fitted to PBEsol. VASP, in r²SCAN+rVV10 without spin, then relaxed each glass's atoms at 0 K. Springs hindered gas molecules from forming while it was hot. The density is an input. So fast a quench leaves far more dangling bonds than a real film has, and the composition may really crystallise or unmix.", "remarks": ["Some of these results are doubtful; see the notes after them."], "cell": "Number 2 of 5. One cell's values scatter about the glass's.", "atoms_in_the_cell": {"C": 23, "H": 75, "N": 27, "Si": 26}, "structure": {"method": "A learned potential's quench, last relaxed in r²SCAN+rVV10 by our DFT code.", "cubic_cell_side_angstrom": 10.766, "positions_angstrom": {"C": [[4.83, 10.63, 1.74], [1.72, 0.34, 5.63], [0.51, 1.52, 8.72], [1.22, 1.31, 0.98], [10.52, 9.4, 1.07], [0.89, 7.2, 8.15], [8.57, 3.63, 7.1], [3.59, 2.69, 7.31], [2.56, 9.67, 9.96], [0.43, 4.46, 8.95], [3.71, 3.15, 10.64], [8.9, 2.6, 10.07], [7.82, 1.08, 1.46], [4.04, 9.04, 7.41], [9.14, 7.11, 2.46], [10.33, 0.52, 3.51], [8.2, 8.6, 9.86], [7.11, 9.11, 5.97], [0.79, 5.14, 4.41], [5.22, 8.27, 10.04], [10.27, 3.1, 1.94], [7.92, 3.65, 4.37], [0.61, 2.72, 0.87]], "H": [[2.7, 3.31, 7.49], [4.13, 7.95, 7.44], [3.49, 3.01, 0.93], [4.59, 0.93, 1.71], [4.71, 7.33, 9.87], [3.98, 1.13, 4.03], [2.73, 6.76, 0.2], [7.78, 5.18, 10.48], [7.45, 0.84, 4.7], [5.44, 8.41, 0.33], [9.56, 4.1, 7.13], [5.8, 1.28, 5.95], [2.59, 10.1, 0.19], [5.77, 2.42, 3.08], [0.61, 5.01, 5.48], [6.93, 9.41, 2.95], [10.27, 4.19, 2.0], [1.63, 1.14, 6.35], [7.51, 0.93, 2.49], [0.1, 1.73, 7.72], [10.25, 4.83, 8.53], [8.83, 1.52, 9.99], [6.21, 0.73, 3.86], [0.09, 0.56, 9.03], [1.42, 3.43, 0.99], [10.41, 9.76, 7.29], [8.46, 0.25, 1.17], [2.41, 4.87, 1.62], [9.13, 8.65, 9.28], [6.69, 4.13, 0.89], [9.13, 7.73, 3.36], [1.58, 1.41, 8.6], [9.13, 6.05, 2.71], [3.89, 10.09, 1.67], [1.5, 6.81, 7.33], [7.67, 5.89, 8.96], [2.47, 7.98, 5.63], [8.86, 6.52, 6.11], [8.14, 9.53, 10.43], [0.22, 3.21, 5.78], [8.75, 4.16, 3.88], [2.99, 2.6, 10.04], [1.81, 10.18, 9.37], [2.3, 10.3, 6.09], [6.05, 6.29, 8.23], [3.57, 2.32, 6.3], [1.18, 8.23, 8.32], [8.18, 6.42, 4.61], [3.52, 1.83, 7.98], [2.87, 4.72, 6.0], [2.27, 1.4, 1.28], [4.19, 5.79, 8.11], [8.27, 7.77, 10.56], [9.26, 0.47, 3.3], [1.06, 4.19, 8.09], [1.27, 0.85, 0.0], [5.45, 10.41, 0.87], [10.61, 7.2, 7.81], [4.1, 7.95, 2.0], [8.22, 7.31, 1.9], [7.33, 9.15, 4.88], [2.23, 8.64, 10.09], [9.46, 9.64, 1.12], [5.69, 6.2, 0.39], [6.93, 1.04, 0.83], [4.71, 2.74, 10.46], [8.56, 1.08, 8.36], [4.62, 1.02, 10.02], [1.14, 6.16, 4.3], [3.02, 9.25, 7.08], [9.72, 6.19, 10.63], [10.61, 5.04, 3.89], [0.05, 8.04, 5.2], [1.84, 6.62, 2.4], [0.06, 9.54, 0.03]], "N": [[0.24, 8.77, 4.53], [10.4, 2.63, 5.21], [7.39, 3.92, 1.6], [10.66, 6.5, 0.13], [1.84, 2.44, 3.64], [5.28, 6.87, 5.37], [6.3, 2.73, 8.53], [5.45, 0.69, 6.7], [5.06, 0.36, 9.39], [1.43, 7.54, 2.23], [2.72, 7.78, 4.67], [5.87, 4.38, 6.28], [8.07, 0.96, 5.49], [7.82, 0.4, 8.17], [5.04, 5.48, 0.69], [2.57, 5.98, 10.35], [5.52, 4.94, 3.48], [4.57, 7.37, 2.7], [2.04, 10.21, 3.01], [9.89, 10.22, 6.55], [4.6, 5.03, 8.65], [6.67, 7.03, 7.89], [4.83, 9.54, 4.58], [3.36, 4.61, 5.12], [2.98, 4.88, 2.46], [7.93, 5.06, 9.49], [8.0, 6.28, 5.61]], "Si": [[7.87, 3.48, 8.83], [2.28, 4.13, 3.85], [0.09, 2.28, 3.58], [2.53, 0.84, 4.06], [8.58, 2.73, 1.14], [1.0, 6.06, 9.65], [1.66, 8.59, 3.59], [6.18, 0.98, 8.26], [8.76, 2.48, 5.58], [8.21, 10.45, 6.65], [6.64, 8.56, 8.83], [0.06, 10.4, 5.1], [5.12, 3.67, 7.7], [4.38, 7.92, 4.33], [5.34, 9.81, 6.28], [10.66, 7.59, 1.46], [4.95, 5.19, 5.07], [3.94, 4.94, 10.24], [4.26, 9.6, 9.2], [4.52, 5.69, 2.31], [6.67, 7.39, 6.26], [7.52, 4.53, 5.93], [5.73, 10.23, 3.29], [10.73, 2.89, 9.86], [6.59, 3.65, 3.11], [0.6, 10.69, 2.1]]}}, "density": {"method": "It's an input.", "g_per_cm3": 1.94}, "pressure": {"method": "The static pressure at that density, in r²SCAN+rVV10 by our DFT code.", "known_error": "It was within 1.5 GPa of VASP's in 19 films. It depends on the quench, and isn't a prediction of a deposited film's stress.", "gpa": 4.6}, "thermal_conductivity": {"method": "Calculated by the harmonic theory of Allen and Feldman, in r²SCAN+rVV10 without spin, by our plane-wave PAW DFT code. That relaxed the cell's atoms again at its volume, to 0.003 eV/Å, and found its force constants by perturbation theory, at 500 eV and the k-point (¼, ¼, ¼). They were interpolated to 4×4×4 wavevectors, with the long-ranged forces of the Born charges. A mode's diffusivity sums its couplings to the others by the heat flux, and we gave that sum's delta function a Gaussian's standard deviation of 1.7 meV, which is four spacings of the lower half of the modes. The modes have Bose–Einstein statistics, and the structure is frozen at every temperature. Anharmonicity, the long free paths of sound waves, any electrons' heat and a film's interfaces are left out.", "known_error": "It failed its check, and can read far too low. For 17 films of silicon nitride, silicon and carbon at room temperature, it gave a median 0.7 of the measured value, and 0.4 to 1.0 for eight in ten. It told them apart no better than one constant does. Hydrogenated silicon came out at a third of the measured value, and a bulk diamond-like carbon at under a tenth. Three carbon films read 0.8 to 1.5 at room temperature, and 0.4 to 0.9 at 100 K.", "at_300_k_w_per_m_k": 0.74, "along_x_y_and_z_at_300_k_w_per_m_k": [0.692, 0.8, 0.727], "by_temperature_w_per_m_k": {"100 K": 0.357, "150 K": 0.504, "200 K": 0.606, "250 K": 0.682, "300 K": 0.74, "400 K": 0.82, "500 K": 0.871, "600 K": 0.904}}, "dielectric_response": {"method": "Perturbation theory in r²SCAN+rVV10 by our DFT code, on a shifted 2×2×2 mesh, with the ions' part from the harmonic modes at Γ. One soft mode can dominate that part in a cell.", "known_error": "These weren't checked against measurements, and defect levels in a quenched cell's gap can inflate them. In 16 cells the electronic constant was a median 7% above that of a method in VASP, and the static one 11%.", "electronic_dielectric_constant": 3.44, "static_dielectric_constant": 5.46, "mean_born_charges_e": {"C": -1.01, "H": 0.09, "N": -2.0, "Si": 2.71}}, "notes_on_the_results": {"remarks": ["At this density 1 of the 6 melts ended with a large hole, or with no network that runs through the cell in all three directions, and is left out.", "The cells together hold free molecules, which a real film might lose: 6 C2H6, 17 CH4."]}, "run_times": ["r²SCAN+rVV10 relaxation, perturbation theory with a field and Allen–Feldman sums in our DFT code (151 atoms): 860 s on 16 vCPUs (AMD EPYC)."]}